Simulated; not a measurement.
{"formula": "HfNi5Pt6", "space_group": "Cmmm", "property": "magnetic ground state among collinear orders", "method": {"name": "r²SCAN", "program": "dft", "known_error": "On metals of V to Ni other than oxides and halides in our tests, it told rightly whether a magnet has a net moment or is an antiferromagnet in 82 of 96, made strong magnets' net moments 14% too large on average, and gave moments to 13 of 22 that have no magnetic order. Its competing phases and elements may have used any of our builds. Put on one zero, their energies agreed within 0.13 meV per atom in nine of ten, but about one magnetic run in fifty ended in another state."}, "notes": ["The moments are spins alone, and a site's is that within a sphere whose radius is about 0.4 of its atom's shortest bond.", "A label such as Ni1 counts that element's sites, in the structure's order.", "The values with spin–orbit coupling rest on a further run, with no atom moved and the spins started along c. All the others leave it out.", "Moments that are too large can reverse the polarisation's sign, as they do in iron.", "In our tests r²SCAN made most magnetic metals' net moments too large, a few by over half. A weak moment can be several times too large, and even a large one may not be real."], "caution": "Some of these results are doubtful; see the notes after them.", "structure": {"cell": {"a": 3.876, "b": 11.583, "c": 7.388}, "sites": [["Hf", "2a", 0, 0, 0], ["Ni", "2d", 0, 0, 0.5], ["Ni", "4i", 0, 0.3282, 0], ["Ni", "4j", 0, 0.3403, 0.5], ["Pt", "4l", 0, 0.5, 0.256], ["Pt", "8n", 0, 0.1696, 0.2576]], "relaxed_in": "r²SCAN", "starting_structure": "a calculated one from the Alexandria database"}, "values": {"magnetic_order": "ferromagnetic", "kind_of_order_is_decided_in_this_method": true, "net_moment_μB_per_formula_unit": 5.17, "magnetisation_T": 0.36, "site_moments_μB": {"Hf": -0.07, "Ni1": 0.95, "Ni2": 0.74, "Ni3": 0.96, "Pt1": 0.2, "Pt2": 0.23}, "spin_polarisation_at_fermi_level_percent": -62, "with_spin_orbit": {"sizes_of_spin_moments_μB": {"Ni": {"from": 0.71, "to": 0.93}, "Pt": 0.21}, "net_spin_moment_μB_per_formula_unit": 4.96}, "without_it_on_the_same_k_points": {"sizes_of_spin_moments_μB": {"Ni": {"from": 0.74, "to": 0.95}, "Pt": 0.22}, "net_spin_moment_μB_per_formula_unit": 5.1}, "list_of_orders": [{"order": "parallel spins", "energy_meV_per_magnetic_atom": 0}, {"order": "spins opposed in all of the Ni2–Ni2 pairs at 2.65 Å, none of the Ni1–Ni3 pairs at 2.68 Å, none of the Ni3–Ni3 pairs at 2.85 Å and half of the Ni2–Ni3 pairs at 3.70 Å", "energy_meV_per_magnetic_atom": 16.5}, {"order": "spins opposed in none of the Ni2–Ni2 pairs at 2.65 Å, none of the Ni1–Ni3 pairs at 2.68 Å, none of the Ni3–Ni3 pairs at 2.85 Å and half of the Ni2–Ni3 pairs at 3.70 Å", "energy_meV_per_magnetic_atom": 24}]}, "ground_state": {"method": "r²SCAN", "program": "dft", "energy_above_hull_meV_per_atom": 64}, "notes_on_the_results": {"notes": ["By their coarse meshes of k-points, the list's energies can be several meV off.", "The polarisation is averaged over about 0.1 eV, and is negative since it favours the minority spin.", "This is the lowest state found from 27 collinear starts. The list's distances and energies, per Ni, are from rougher runs with fewer k-points, on the structure relaxed from parallel spins. With the two compared states relaxed and with the full k-points, the best other state lies 14.3 meV per Ni higher. The list leaves out further states, from +24 up."]}}